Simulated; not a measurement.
{"formula": "ZnScRhO4", "space_group": "Imma", "property": "Seebeck coefficient against doping and temperature", "of": {"carriers": "holes"}, "method": {"name": "Boltzmann equation at a constant relaxation time, on HSE06's bands with spin–orbit coupling, as our own script fitted them to its levels and r²SCAN's", "program": "The DFT code and BoltzTraP2 26.3.1", "known_error": "In our only tests with gaps over 1 eV in r²SCAN, on three oxides and TiCoSb, whose gaps reach 2.2 eV, it fell short of all 14 measured coefficients, typically by a third."}, "notes": ["BoltzTraP2 interpolated the bands from 113 k-points that symmetry leaves distinct, and misses further points near the edges by about 1 meV.", "Each mass is that of one parabolic band with as many holes and the same conductivity or Seebeck coefficient.", "The values without an axis are for grains of all orientations side by side.", "While one sign of carrier conducts, the coefficient depends on how the relaxation time changes with energy, and not on its length. The second set of values has scattering in proportion to the density of states, which in doped crystals missed measurements by more, nearly always falling short, and sometimes had the wrong sign.", "Doping only moves the Fermi level in the static crystal's bands, which is crude at 10²¹ per cm³. Phonon drag and polarons are left out, and whether the crystal can be so doped or so heated isn't calculated.", "The remaining notes are on the crystal's structure and ground state.", "The gap of an oxide of Zn, Cd, In or tetravalent Sn in r²SCAN is often half the real one."], "values": {"net_doping_per_cm3": [1e+18, 1e+19, 1e+20, 1e+21], "seebeck_coefficient_microvolt_per_K": {"300 K": [587, 390, 205, 84], "600 K": [703, 506, 312, 146], "900 K": [766, 568, 371, 188]}, "seebeck_coefficient_with_scattering_by_density_of_states_microvolt_per_K": {"300 K": [522, 325, 144, 35], "600 K": [620, 423, 230, 74], "900 K": [682, 484, 288, 112]}, "seebeck_coefficient_by_axis_microvolt_per_K": {"a": {"300 K": [588, 391, 204, 78], "600 K": [697, 500, 306, 139], "900 K": [759, 561, 364, 181]}, "b": {"300 K": [581, 384, 200, 88], "600 K": [704, 506, 314, 151], "900 K": [772, 574, 378, 196]}, "c": {"300 K": [590, 393, 208, 88], "600 K": [709, 511, 317, 149], "900 K": [770, 571, 375, 189]}}, "conductivity_over_relaxation_time_1e18_per_ohm_m_s": {"300 K": [0.014, 0.14, 1.4, 13], "600 K": [0.013, 0.13, 1.3, 12], "900 K": [0.011, 0.11, 1.1, 10]}, "conductivity_over_relaxation_time_by_axis_1e18_per_ohm_m_s": {"a": {"300 K": [0.017, 0.17, 1.7, 15], "600 K": [0.015, 0.15, 1.5, 13], "900 K": [0.013, 0.13, 1.3, 12]}, "b": {"300 K": [0.0083, 0.082, 0.79, 7.1], "600 K": [0.0073, 0.073, 0.72, 6.7], "900 K": [0.0065, 0.065, 0.65, 6.1]}, "c": {"300 K": [0.017, 0.17, 1.7, 16], "600 K": [0.016, 0.16, 1.6, 15], "900 K": [0.014, 0.14, 1.4, 13]}}, "fermi_level_below_the_valence_band_top_eV": {"300 K": [-0.11, -0.05, 0.02, 0.15], "600 K": [-0.28, -0.16, -0.04, 0.12], "900 K": [-0.49, -0.31, -0.13, 0.08]}, "conductivity_mass_in_electron_masses": {"300 K": [2.0, 2.0, 2.0, 2.2], "600 K": [2.2, 2.2, 2.2, 2.4], "900 K": [2.5, 2.5, 2.5, 2.7]}, "seebeck_mass_in_electron_masses": {"300 K": [2.1, 2.1, 2.2, 3.0], "600 K": [2.5, 2.5, 2.6, 2.9], "900 K": [2.8, 2.8, 2.8, 2.9]}, "highest_power_factor_over_relaxation_time_1e10_W_per_m_K2_s": {"300 K": 9.0, "600 K": 25, "900 K": 36}, "doping_at_that_power_factor_per_cm3": {"300 K": 1e+21, "600 K": 1e+21, "900 K": 1e+21}, "seebeck_coefficient_at_that_power_factor_microvolt_per_K": {"300 K": 84, "600 K": 146, "900 K": 188}, "with_a_coefficient_of_at_least_100_microvolt_per_K": {"highest_power_factor_over_relaxation_time_1e10_W_per_m_K2_s": {"300 K": 8.6}, "doping_at_that_power_factor_per_cm3": {"300 K": 7e+20}, "seebeck_coefficient_at_that_power_factor_microvolt_per_K": {"300 K": 100}}, "gap_of_these_bands_eV": 2.66}, "structure": {"cell": {"a": 6.128, "b": 6.156, "c": 8.406}, "sites": [["Zn", "4e", 0, 0.25, 0.6168], ["Sc", "4a", 0, 0, 0], ["Rh", "4c", 0.25, 0.25, 0.25], ["O", "8h", 0, 0.0238, 0.2514], ["O", "8i", 0.2301, 0.25, 0.0042]], "relaxed_in": "r²SCAN", "starting_structure": "a calculated one from the Alexandria database"}, "ground_state": {"method": "r²SCAN", "program": "dft", "energy_above_hull_meV_per_atom": 5, "magnetic_order": "none"}, "notes_on_the_results": {"notes": ["The bands are r²SCAN's, corrected by a fit to HSE06's own levels at 38 k-points. Near the edges the fit misses a point that is left out of it by about 2 meV, on average.", "The bands have a gap of 2.66 eV, against a gap of 1.17 eV in r²SCAN with spin–orbit coupling.", "Within 0.3 eV of their top, the valence bands have maxima at the zone-boundary point k = (0, 0, 1) (one valley) and at the zone-boundary point k = (0, 0, 1) (one valley, 0.11 eV lower). Here k is in the reciprocal axes of the conventional cell. Valleys with a barrier of under 15 meV between them count as one.", "The highest power factor is sought among the dopings of 10¹⁷ to 10²¹ per cm³ that give the coefficient the carriers' own sign, and leave the Fermi level within 0.5 eV of the gap. At 300, 600 and 900 K it is still rising at one of those limits. At 300 K its coefficient is under 100 μV/K in size, so the carriers' own conduction of heat would leave a poor thermoelectric."]}, "run_times": {"this_property": ["r²SCAN+SOC single point with band energies, 4 runs (14 atoms, 4×4×4 k-mesh): from 8 s (bands at 8 k-points) to 19 s (bands at 60 k-points) on 16 vCPUs (AMD EPYC), summing to 56 s.", "Gaussian-process model of a hybrid's correction to the bands, 3 runs: 1 s each on 4 vCPUs (AMD EPYC), summing to 3 s.", "HSE06+SOC single point with band energies, 2 runs (14 atoms, 3×3×3 k-mesh, light settings): 76 s (bands at 12 k-points) and 77 s (bands at 18 k-points) on 16 vCPUs (AMD EPYC).", "BoltzTraP2, band interpolation and Boltzmann transport (14 atoms, 8 bands, 113 irreducible k-points): 5 s on 4 vCPUs (AMD EPYC).", "BoltzTraP2, band interpolation and search for valleys (14 atoms, 8 bands, 113 irreducible k-points): 2 s on 4 vCPUs (AMD EPYC).", "Together these used 56 vCPU-minutes."]}}